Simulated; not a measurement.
{"formula": "VPd6Cu", "space_group": "P4/mmm", "property": "plasma frequency and Fermi velocity", "method": {"name": "r²SCAN", "program": "The DFT code and BoltzTraP2 26.3.1", "known_error": "In our tests on 28 metals, its plasma frequencies missed the measured ones by 13% in the median and were mostly too high, most of all in the magnets Fe and FeSn, at 1.7 and 2.6 times the measured."}, "notes": ["BoltzTraP2 interpolated the bands from 3888 irreducible k-points. The sums over the Fermi surface are at 300 K, without spin–orbit coupling. The plasma frequency is Drude's, unscreened. All electrons are taken to have one mean free path λ, which isn't calculated. Correlations that make electrons heavier are left out.", "These are the figures of the magnetic order that is given, and can change much with that order.", "The remaining notes are on the crystal's structure and ground state.", "r²SCAN can give a metal moments that are too large, or that the real one lacks, and can choose the wrong order."], "values": {"plasma_frequency_eV": 3.81, "rms_fermi_velocity_1e5_m_per_s": 2.92, "resistivity_times_mean_free_path_1e-16_ohm_m2": 11.3, "lowest_plasma_frequency_eV": 2.57, "highest_plasma_frequency_eV": 4.3, "resistivity_times_mean_free_path_along_best_axis_1e-16_ohm_m2": 9.28, "resistivity_times_mean_free_path_along_worst_axis_1e-16_ohm_m2": 19.8}, "structure": {"cell": {"a": 3.846, "c": 7.735}, "sites": [["V", "1a", 0, 0, 0], ["Pd", "1c", 0.5, 0.5, 0], ["Pd", "1d", 0.5, 0.5, 0.5], ["Pd", "4i", 0, 0.5, 0.2473], ["Cu", "1b", 0, 0, 0.5]], "relaxed_in": "r²SCAN", "starting_structure": "a calculated one from the Alexandria database"}, "ground_state": {"method": "r²SCAN", "program": "dft", "energy_above_hull_meV_per_atom": 8, "magnetic_order": "antiferromagnetic"}, "notes_on_the_results": {"notes": ["The plasma frequency is 4.30 eV in the ab plane and 2.57 along c, with a root mean square of 3.81. On their own k-mesh, these sums have 0.93 states per eV and atom at the Fermi level.", "The resistivity times λ is 9.28 × 10⁻¹⁶ Ω m² in the ab plane and 19.8 along c, with a harmonic mean of 11.3."]}, "run_times": {"this_property": ["r²SCAN single point with band energies, 37 runs (16 atoms, 392 k-points, spin-polarised): from 39 s (bands at 100 k-points) to 80 s (bands at 259 k-points) on 16 vCPUs (AMD EPYC), summing to 38 min.", "BoltzTraP2, band interpolation and Boltzmann transport, 5 runs (16 atoms, 32 bands): from 5 s (48 irreducible k-points) to 25 s (1,458 irreducible k-points) on 4 vCPUs (AMD EPYC), summing to 58 s.", "BoltzTraP2, band interpolation and Boltzmann transport (16 atoms, 32 bands, 3,888 irreducible k-points): 1.9 min on 32 vCPUs (AMD EPYC).", "Together these used 11 vCPU-hours."]}}